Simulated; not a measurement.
{"formula": "Al2TeSeCl2", "space_group": "Cm", "property": "effective masses", "method": {"name": "r²SCAN+rVV10 without spin–orbit coupling or phonons, as the bare bands' conductivity masses, averaged over each edge's carriers at 300 K", "program": "The DFT code and BoltzTraP2 26.3.1", "known_error": "In our tests against HSE06 with spin–orbit coupling, r²SCAN's mean masses were 8% off for the electrons of 12 semiconductors and 13% off for the holes of nine, which were mostly too light."}, "notes": ["A carrier's mass is the harmonic mean over directions.", "The distance to the next band is the least at one k-point, among the states within 0.1 eV of the edge.", "Spin–orbit coupling on its heavy atoms can change the masses markedly.", "Values are capped at 50 mₑ. A heavier mass is only rough, and the interpolation's noise can make it far too light.", "Coordinates of k are in the reciprocal axes of the conventional cell.", "The remaining notes are on the crystal's structure and ground state.", "The gap in r²SCAN+rVV10 is typically 20 to 30% too narrow, by our tests.", "With spin–orbit coupling a gap in r²SCAN+rVV10 is usually too narrow, so it needn't be nearer the real one than the gap without."], "structure": {"cell": {"a": 14.483, "b": 3.92, "c": 6.773, "beta": 116.82}, "sites": [["Al", "2a", 0, 0, 0], ["Al", "2a", 0.3566, 0, 0.1197], ["Te", "2a", 0.5608, 0, 0.2866], ["Se", "2a", 0.8121, 0, 0.8742], ["Cl", "2a", 0.0516, 0, 0.7547], ["Cl", "2a", 0.2966, 0, 0.3509]], "relaxed_in": "r²SCAN+rVV10", "starting_structure": "a calculated one from the Open Quantum Materials Database"}, "values": {"electron_mass_mₑ": 0.41, "electron_masses_by_direction_mₑ": {"along b": 0.16, "along c": 1.3, "normal to the bc plane": 5.4}, "electron_density_of_states_mass_mₑ": 0.88, "effective_density_of_conduction_states_at_300_K_per_cm3": 2.1e+19, "conduction_bottom_at": "Γ", "distance_to_the_next_conduction_band_eV": 0.95, "hole_mass_mₑ": 0.61, "hole_masses_by_direction_mₑ": {"along b": 0.21, "along c": 4.8, "normal to the bc plane": "over 50"}, "hole_density_of_states_mass_mₑ": 3.2, "effective_density_of_valence_states_at_300_K_per_cm3": 1.4e+20, "valence_top_at": "zone-boundary point k = (1, 0, 0)", "distance_to_the_next_valence_band_eV": 0.14}, "ground_state": {"method": "r²SCAN+rVV10", "program": "dft", "energy_above_hull_meV_per_atom": 34, "magnetic_order": "none"}, "notes_on_the_results": {"notes": ["The valence band comes within 0.02 eV of its top at Γ too.", "Holes, whose edge lies at the zone-boundary point k = (1, 0, 0): 0.21 mₑ along b, 4.77 along c and 59 normal to the bc plane, with a harmonic mean of 0.61. Their band comes within 0.02 eV of that edge at Γ, where the gap counts as direct. Their density-of-states mass, with all bands and valleys, is 3.21 mₑ. At the edge's own wavevector, the next band lies 0.89 eV lower. Among the states within 0.1 eV of the edge, that vertical distance falls to about 0.14 eV."]}, "run_times": {"this_property": ["r²SCAN+rVV10 single point with band energies, 2 runs (6 atoms, 60 k-points): 7 s (bands at 1 k-point) and 14 s (bands at 85 k-points) on 4 vCPUs (Intel Xeon).", "r²SCAN+rVV10 single point with band energies, 4 runs (6 atoms, 60 k-points): from 10 s (bands at 278 k-points) to 17 s (bands at 320 k-points) on 16 vCPUs (Intel Xeon), summing to 48 s.", "BoltzTraP2, band interpolation and Boltzmann transport (6 atoms, 3 bands, 595 irreducible k-points): 7 s on 4 vCPUs (AMD EPYC).", "Together these used 15 vCPU-minutes."]}}